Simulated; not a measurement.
{"formula": "Rb2NaHoF6", "space_group": "I4/m", "property": "point defect", "of": {"defect": "interstitial H"}, "method": {"name": "HSE06 supercell at one k-point, with the atoms held where r²SCAN left them after a search in PBEsol, and corrected for its size", "program": "VASP 6.6.1, with our DFT code for the band gap and the permittivities, and pydefect 0.10.1 for the correction", "known_error": "Hydrogen's levels were 0.09 eV from measured ones on average in eight semiconductors, though in wide gaps it came out deep where a shallow state is also seen."}, "notes": ["Charges from +1 to −1 were calculated, in a supercell of 60 atoms whose images lie 10.8 Å apart. There, at one mean-value k-point, away from Γ, VASP relaxed eleven defect structures with PBEsol, and then, with r²SCAN, the best at each charge that the defect held. A relaxation stops, often at its first step in the second functional, once it is predicted to gain under 4 meV more in the first or 8 meV in the second, and that gain is counted. One that runs out of steps may have up to 50 meV left. The size correction (after Kumagai and Oba) uses a static permittivity of 8.1 to 9.1 by axis.", "Only its likeliest places were calculated, so a lower one may have been missed. Only the nearest neighbours are listed, so longer bonds may be left out.", "The remaining notes are on the crystal's structure and ground state.", "Ho is calculated as trivalent, with its 4f electrons held in the core, so their moment and levels are left out. Its PAW file is pslibrary's, regenerated with an added f projector that was set by agreement with VASP.", "The gap in r²SCAN is usually too narrow, but the 4f levels that are left out, above all Pr's and Tb's, can really lie inside a wide gap, and make the real one narrower still."], "caution": "Some of these results are doubtful; see the notes after them.", "structure": {"cell": {"a": 6.21, "c": 8.842}, "sites": [["Rb", "4d", 0, 0.5, 0.25], ["Na", "2a", 0, 0, 0], ["Ho", "2b", 0, 0, 0.5], ["F", "4e", 0, 0, 0.2569], ["F", "8h", 0.2311, 0.2824, 0]], "relaxed_in": "r²SCAN", "starting_structure": "a calculated one from the Materials Project"}, "values": {"host_band_gap_eV": 8.89, "stable_charges": [1, -1], "transition_levels": [{"charges": "+1/-1", "above_valence_band_eV": 6.27, "below_conduction_band_eV": 2.62}]}, "ground_state": {"method": "r²SCAN", "program": "our DFT code", "energy_above_hull_meV_per_atom": 0, "magnetic_order_without_4f_moments": "none"}, "notes_on_the_results": {"notes": ["VASP then ran HSE06 on three of the defect's structures and on the perfect cell, with the atoms held. Those are the states that were stable in r²SCAN or might become so, and the hybrid hasn't tested any other charge. The valence-band top is the perfect cell's highest level, moved by r²SCAN's step from its k-point to the true top, and the gap of 8.9 eV is HSE06's by our DFT code. The 4f electrons of Ho are held in the core, so any band edge, level or trapping that they would bring is left out.", "As the Fermi level rises through the gap, the defect's charge goes from +1 to −1. (+1/−1) lies 6.27 eV above the valence-band top and 2.62 eV below the conduction-band bottom. It takes more than one electron at once (negative U), and there the charge 0 lies 0.85 eV higher.", "Counting from the valence-band top, the study from r²SCAN's energies, in the same gap, has (+1/−1) at 6.16 eV.", "At a charge of +1, it has 2 F at 1.10 to 1.18 Å. At a charge of −1, it has 1 Ho at 2.17 Å, 2 F at 2.47 to 2.53 Å and 2 Rb at 2.60 Å, and one F atom has moved 0.9 Å away from it.", "HSE06 often makes so wide a gap too narrow, by a few tenths of an eV or, in the widest, by over 2 eV, so levels may lie further from one edge or both than is given, and one just inside the true gap may be missed."]}, "run_times": {"this_property": ["Our DFT code, r²SCAN single point (10 atoms, 4×4×4 k-mesh): 11 s on 4 vCPUs (Intel Xeon).", "Our DFT code, HSE06 single point with band energies (10 atoms, 3×3×3 k-mesh, bands at 3 k-points): 26 s on 16 vCPUs (Intel Xeon).", "Our DFT code, r²SCAN single point with band energies (10 atoms, 5×5×5 k-mesh, bands at 4 k-points): 11 s on 4 vCPUs (Intel Xeon).", "Our DFT code, r²SCAN DFPT Γ-point phonons, permittivity and Born charges with their ground state (10 atoms, 4×4×4 k-mesh): 1.8 min on 16 vCPUs (AMD EPYC).", "pydefect, finite-size charge corrections, 13 runs: 2 to 3 s each on 4 vCPUs, summing to 28 s.", "Its runs, timed or not, include those on the perfect crystal, and the semilocal search for the defect's structures."]}}